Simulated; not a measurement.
{"formula": "Ti6CN2", "space_group": "P4_2/mnm", "property": "orbital make-up of the electronic states", "method": {"name": "r²SCAN, with Löwdin's projections of the states", "program": "our DFT code", "known_error": "In our tests on 61 crystals, our DFT code and VASP agreed within 0.05 eV on a centre and 1 point on a share nine times in ten, but another choice of orbitals often changes a share by 10 to 60% of itself, and typically moves a centre by 0.1 eV, or by 0.3 for an early metal's d and 0.7 for a metal's p."}, "notes": ["Our DFT code projects the states on free atoms' orbitals, made orthogonal by Löwdin's method, and our own script averages over energy, so counts and shares are approximate.", "A shell's centre is the mean energy of the middle 80% of its filled states, over all its element's atoms, and its marks are the means around their 10% and 90% points. Its count includes its share of the bonds, so a formally empty shell has one too.", "What a shell has below the lowest energy that is counted, as in the 2s bands of N, O and F, is left out, so its count can be short.", "Energies are from the Fermi level, and states are counted down to −12 eV. A shell may have gaps between its marks, so its centre is a mean and needn't be a level. Weight in a distant band can pull a mark far out, and the centre too.", "Densities of states are of both spins, and are converged to about 5%, except beside narrow peaks and in dips. Those at the Fermi level are averaged over about 0.1 eV, so beside a steep edge they take in its tail.", "The rest of the states lies in shells that aren't named, such as most elements' outer s, or in no orbital, as between the atoms. Most metals' empty p shells aren't projected on, so their neighbours' counts and shares take in part of that weight."], "values": {"filled_shells": {"Ti 3d": {"electrons_per_atom": 2.8, "centre_eV": -1.96, "lower_mark_eV": -5.5, "upper_mark_eV": -0.4}, "C 2p": {"electrons_per_atom": 3.4, "centre_eV": -3.55, "lower_mark_eV": -4.9, "upper_mark_eV": -2.6}, "N 2p": {"electrons_per_atom": 4.2, "centre_eV": -5.25, "lower_mark_eV": -6.1, "upper_mark_eV": -3.8}}, "states_at_the_fermi_level_per_eV_per_atom": 0.47, "mean_states_per_eV_per_atom_in_ranges_from_the_fermi_level": {"−1.5 to 0 eV": 0.86, "−0.3 to 0 eV": 0.56, "0 to 0.3 eV": 0.41, "0 to 1.5 eV": 0.63}, "shares_at_the_fermi_level_percent": {"Ti 3d": 92, "N 2p": 2, "C 2p": 1, "the rest": 5}, "states_at_the_fermi_level_per_eV_per_atom_of_its_element": {"Ti 3d": 0.65, "C 2p": 0.051, "N 2p": 0.042}}, "structure": {"cell": {"a": 4.958, "c": 9.179}, "sites": [["Ti", "4f", 0.2983, 0.2983, 0], ["Ti", "8j", 0.2972, 0.2972, 0.3302], ["C", "2a", 0, 0, 0], ["N", "4e", 0, 0, 0.3344]], "relaxed_in": "r²SCAN", "starting_structure": "a calculated one from the Alexandria database"}, "ground_state": {"method": "r²SCAN", "program": "our DFT code", "energy_above_hull_meV_per_atom": 0, "magnetic_order": "none"}, "notes_on_the_results": {"notes": ["Within 1.5 eV of the Fermi level the density of states, per eV and atom and averaged over about 0.1 eV, is highest (1.49) at −1.05 eV. It stays above half of that from −1.48 to −0.78 eV. Within 1.5 eV of the Fermi level it is lowest (0.39) at +0.15 eV."]}, "run_times": {"this_property": ["Our DFT code, r²SCAN single point with density of states (18 atoms, 196 k-points, 1,183-point k-mesh for the density of states): 19 s on 16 vCPUs (AMD EPYC)."]}}